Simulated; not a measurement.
{"formula": "Nb3Fe8Al", "space_group": "P3m1", "property": "plasma frequency and Fermi velocity", "method": {"name": "r²SCAN", "program": "The DFT code and BoltzTraP2 26.3.1", "known_error": "In our tests on 28 metals, its plasma frequencies missed the measured ones by 13% in the median and were mostly too high, most of all in the magnets Fe and FeSn, at 1.7 and 2.6 times the measured."}, "notes": ["BoltzTraP2 interpolated the bands from 1117 irreducible k-points. The sums over the Fermi surface are at 300 K, without spin–orbit coupling. The plasma frequency is Drude's, unscreened. All electrons are taken to have one mean free path λ, which isn't calculated. Correlations that make electrons heavier are left out.", "These are the figures of the magnetic order that is given, and can change much with that order.", "The remaining notes are on the crystal's structure and ground state.", "r²SCAN puts the magnetic metals Cr, Fe and Co too low in energy beside many of their compounds, so one that has been made can seem unstable, most of all where that element is among its competing phases.", "r²SCAN can give a metal moments that are too large, or that the real one lacks, and can choose the wrong order."], "caution": "The crystal's structure or ground state is in some doubt; see the notes after the results.", "values": {"plasma_frequency_eV": 2.23, "rms_fermi_velocity_1e5_m_per_s": 1.84, "resistivity_times_mean_free_path_1e-16_ohm_m2": 20.2, "lowest_plasma_frequency_eV": 2.2, "highest_plasma_frequency_eV": 2.25, "resistivity_times_mean_free_path_along_best_axis_1e-16_ohm_m2": 19.9, "resistivity_times_mean_free_path_along_worst_axis_1e-16_ohm_m2": 20.4, "spin_polarisation_of_current_percent": -18}, "structure": {"cell": {"a": 4.849, "c": 7.88}, "sites": [["Nb", "1a", 0, 0, 0], ["Nb", "1a", 0, 0, 0.3851], ["Nb", "1b", "1/3", "2/3", 0.5072], ["Fe", "1c", "2/3", "1/3", 0.4424], ["Fe", "1c", "2/3", "1/3", 0.942], ["Fe", "3d", 0.4972, 0.5028, 0.192], ["Fe", "3d", 0.8347, 0.1653, 0.6945], ["Al", "1b", "1/3", "2/3", 0.8828]], "relaxed_in": "r²SCAN", "starting_structure": "a calculated one from the Materials Project"}, "ground_state": {"method": "r²SCAN", "program": "dft", "energy_above_hull_meV_per_atom": 42, "magnetic_order": "ferrimagnetic", "kind_of_order_is_decided_in_this_method": false}, "notes_on_the_results": {"notes": ["The plasma frequency is 2.25 eV in the ab plane and 2.20 along c, with a root mean square of 2.23.", "The resistivity times λ is 20.4 × 10⁻¹⁶ Ω m² in the ab plane and 19.9 along c, with a harmonic mean of 20.2.", "The mean plasma frequency is 1.43 eV for the majority spin and 1.71 eV for the minority spin, which add in squares. In these sums the two spins have 0.48 and 0.27 states per eV and atom, with root-mean-square velocities of 1.48 and 2.35 × 10⁵ m/s. With one relaxation time, the current's spin polarisation is 18%, in favour of the minority spin.", "The remaining notes are on the crystal's structure and ground state.", "The magnetic order is undecided, since the lowest states are too close to rank with confidence."]}, "run_times": {"this_property": ["r²SCAN single point with band energies, 10 runs (12 atoms, 800 k-points, spin-polarised): from 34 s (bands at 69 k-points) to 80 s (bands at 320 k-points) on 16 vCPUs, summing to 8.3 min.", "BoltzTraP2, band interpolation and Boltzmann transport, 4 runs (12 atoms, 17 bands): from 5 s (69 irreducible k-points) to 16 s (1,117 irreducible k-points) on 4 vCPUs (AMD EPYC), summing to 33 s.", "Together these used 2.2 vCPU-hours."]}}